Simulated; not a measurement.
{"material": "amorphous B₀.₆Ti₀.₄O₁.₇ on GaAs", "family": "amorphous insulators on silicon, germanium and other cubic channels", "design": {"channel": "GaAs", "host": "B", "guest": "Ti", "share": 0.4, "nitrogen": 0}, "what": "one cell of amorphous B₀.₆Ti₀.₄O₁.₇", "formula": "Ti17B26O73", "method": "Quenched from the melt with the learned potential PET-MAD, which also gave the vibrations, and relaxed with its cell in r²SCAN (our DFT code). The gap with vibrations is from one snapshot, so its difference from the gap at rest is noisy. A gap is at Γ. It passes over one filled level for every 20 anions, and up to as many empty ones that are spread over fewer than ten atoms. The optical permittivity is from r²SCAN in VASP.", "check_against_measurements": {"summary": "This method failed its check, against internal photoemission from one group on 12 channels and photoemission from seven groups on silicon. Between channels, a change in the insulator's conduction edge over the channel's valence edge was 0.68 eV off (root mean square), where 0.5 was allowed and predicting no change gives 0.70. A change of insulator was 0.69 eV off for electrons, against 0.64, and 0.87 for holes, against 0.92. Without silica, both were about twice as far off as predicting no change. Against internal photoemission, the conduction edges of insulators other than silica lay 0.5 eV too low on silicon, on average, and 0.5 eV too high on germanium. Barriers for holes were 0.7 eV too high on average, and Al₂O₃'s and HfO₂'s on silicon 0.9 to 2.3 eV too high. Nine of the alloy channels weren't compared, SiGe among them. The channel's gap, which the barrier for electrons subtracts, is unchecked, as are the density, the permittivity and the bonds.", "properties": {}}, "caveats": ["By our own rule, a cell is partly crystallised if its cations' strongest Bragg peak is over half a perfect crystal's. Glassy ones have 0.15 to 0.4 of it, and some lie between.", "The hybrid's gaps of these glasses can miss those of real films by about 2 eV either way. Silica's is 9.9 eV against a measured 8.9 (Afanas'ev and Stesmans, 2000)."], "quench_ps": 14.4, "partly_crystallised": false, "density_g_cm3": 2.287, "optical_permittivity_zz": 2.988, "gap_ev": {"r2scan": 3.859, "hse06": 5.037, "dielectric_dependent_pbe0": 6.667, "dielectric_dependent_pbe0_with_vibrations": 6.542}, "cations": {"B": {"anions_around": 3.0, "median_bond_angstrom": 1.368}, "Ti": {"anions_around": 4.765, "median_bond_angstrom": 1.835}}, "largest_force_left_ev_angstrom": 0.038, "structure_from_learned_potential": {"lattice_angstrom": [[11.716, 0.0, 0.0], [0.0, 11.716, 0.0], [0.0, 0.0, 11.716]], "sites_fractional": [["B", 0.8795, 0.2482, 0.604], ["O", 0.5287, 0.3341, 0.8872], ["O", 0.8658, 0.9585, 0.2691], ["O", 0.7195, 0.942, 0.6899], ["O", 0.0321, 0.6987, 0.9295], ["O", 0.3152, 0.1002, 0.5798], ["B", 0.9562, 0.6069, 0.9267], ["B", 0.832, 0.4615, 0.5491], ["O", 0.1846, 0.2359, 0.661], ["Ti", 0.6472, 0.8533, 0.0589], ["O", 0.6252, 0.2242, 0.7459], ["O", 0.2846, 0.0188, 0.3336], ["Ti", 0.3932, 0.2092, 0.1889], ["Ti", 0.4285, 0.9912, 0.5777], ["O", 0.7954, 0.1667, 0.6065], ["O", 0.0719, 0.3764, 0.7493], ["O", 0.5675, 0.5528, 0.7507], ["Ti", 0.1391, 0.0265, 0.3863], ["O", 0.0727, 0.9601, 0.7036], ["O", 0.3295, 0.5494, 0.6582], ["B", 0.7954, 0.7044, 0.019], ["B", 0.5365, 0.2951, 0.7751], ["O", 0.1343, 0.1684, 0.0486], ["O", 0.4046, 0.715, 0.814], ["B", 0.0785, 0.2805, 0.6842], ["B", 0.0235, 0.4794, 0.7726], ["O", 0.1921, 0.5969, 0.9923], ["O", 0.8981, 0.2548, 0.0217], ["O", 0.3046, 0.2909, 0.2873], ["O", 0.8865, 0.5432, 0.4864], ["O", 0.432, 0.909, 0.4145], ["O", 0.7031, 0.4068, 0.3458], ["O", 0.1395, 0.1429, 0.4872], ["O", 0.7319, 0.2095, 0.3277], ["B", 0.3385, 0.9165, 0.3448], ["Ti", 0.4013, 0.4303, 0.5968], ["O", 0.2876, 0.8223, 0.2956], ["O", 0.9908, 0.3921, 0.1314], ["O", 0.3333, 0.9429, 0.8974], ["B", 0.0173, 0.4571, 0.2224], ["B", 0.3038, 0.5785, 0.0203], ["O", 0.5904, 0.8833, 0.5436], ["Ti", 0.5277, 0.7622, 0.4478], ["O", 0.113, 0.8978, 0.4667], ["O", 0.0156, 0.5591, 0.6853], ["O", 0.2451, 0.628, 0.3358], ["Ti", 0.6215, 0.5914, 0.6127], ["B", 0.9978, 0.9863, 0.7884], ["O", 0.9611, 0.7481, 0.6173], ["O", 0.8008, 0.3314, 0.182], ["B", 0.8945, 0.327, 0.1132], ["B", 0.3624, 0.3604, 0.3623], ["B", 0.2111, 0.082, 0.0628], ["Ti", 0.0895, 0.8372, 0.6078], ["O", 0.3255, 0.3734, 0.4724], ["B", 0.3208, 0.7122, 0.3172], ["O", 0.5757, 0.1128, 0.5205], ["O", 0.6877, 0.749, 0.6658], ["Ti", 0.4709, 0.0058, 0.8691], ["B", 0.4893, 0.2574, 0.9669], ["B", 0.9519, 0.6567, 0.6905], ["O", 0.9403, 0.0266, 0.093], ["B", 0.1387, 0.5878, 0.3182], ["O", 0.3696, 0.5156, 0.9464], ["O", 0.476, 0.1459, 0.9332], ["O", 0.6774, 0.9709, 0.3326], ["O", 0.9114, 0.9111, 0.8135], ["O", 0.5313, 0.8176, 0.1551], ["O", 0.3591, 0.8742, 0.6322], ["O", 0.0465, 0.0431, 0.264], ["O", 0.8666, 0.351, 0.5494], ["O", 0.9857, 0.503, 0.8799], ["O", 0.4609, 0.4102, 0.3237], ["O", 0.6375, 0.6524, 0.438], ["O", 0.5927, 0.566, 0.2166], ["O", 0.4721, 0.6955, 0.5717], ["Ti", 0.9924, 0.1346, 0.9969], ["O", 0.557, 0.6586, 0.9948], ["Ti", 0.5842, 0.5031, 0.3558], ["Ti", 0.6599, 0.1058, 0.6535], ["Ti", 0.3418, 0.7101, 0.6748], ["O", 0.5039, 0.1428, 0.2747], ["O", 0.511, 0.0287, 0.7151], ["O", 0.5803, 0.9234, 0.9318], ["Ti", 0.8019, 0.8104, 0.7837], ["O", 0.8741, 0.6706, 0.7768], ["O", 0.2107, 0.7918, 0.9459], ["O", 0.057, 0.6054, 0.4004], ["O", 0.3132, 0.102, 0.113], ["O", 0.9467, 0.4579, 0.3159], ["O", 0.8636, 0.6132, 0.9992], ["O", 0.7563, 0.7782, 0.9293], ["O", 0.7125, 0.9711, 0.1336], ["O", 0.4612, 0.2907, 0.0743], ["B", 0.9513, 0.0081, 0.2071], ["B", 0.6619, 0.8584, 0.6298], ["O", 0.1812, 0.9737, 0.0268], ["O", 0.0063, 0.0834, 0.8515], ["Ti", 0.6202, 0.1105, 0.3663], ["O", 0.5317, 0.4833, 0.5257], ["B", 0.7481, 0.3177, 0.2843], ["O", 0.4359, 0.6887, 0.3298], ["B", 0.1445, 0.6971, 0.958], ["B", 0.9634, 0.535, 0.4017], ["Ti", 0.5018, 0.6652, 0.1444], ["B", 0.242, 0.9022, 0.957], ["O", 0.4563, 0.3251, 0.6977], ["O", 0.9825, 0.2224, 0.6503], ["O", 0.7496, 0.7375, 0.1178], ["O", 0.746, 0.501, 0.6165], ["B", 0.7527, 0.9644, 0.2426], ["O", 0.3519, 0.6274, 0.1146], ["O", 0.1156, 0.5215, 0.2245], ["Ti", 0.4819, 0.596, 0.8762], ["B", 0.2136, 0.1588, 0.5768], ["O", 0.1896, 0.7387, 0.6644]]}, "structure_after_r2scan": {"lattice_angstrom": [[11.985, 0.208, -0.039], [0.208, 11.247, -0.0], [-0.039, -0.0, 12.19]], "sites_fractional": [["B", 0.877, 0.2454, 0.6064], ["O", 0.5098, 0.3579, 0.8723], ["O", 0.8517, 0.9445, 0.2722], ["O", 0.7077, 0.9556, 0.686], ["O", 0.037, 0.7051, 0.9444], ["O", 0.3061, 0.1085, 0.5671], ["B", 0.9639, 0.6144, 0.9376], ["B", 0.8478, 0.4648, 0.544], ["O", 0.17, 0.2342, 0.6577], ["Ti", 0.6405, 0.8796, 0.0389], ["O", 0.621, 0.2341, 0.7513], ["O", 0.2706, 0.0095, 0.3309], ["Ti", 0.4016, 0.2291, 0.1793], ["Ti", 0.422, 0.9981, 0.5745], ["O", 0.7852, 0.1756, 0.6074], ["O", 0.0552, 0.3613, 0.7649], ["O", 0.5734, 0.5289, 0.7385], ["Ti", 0.1337, 0.0259, 0.3939], ["O", 0.0776, 0.9625, 0.7214], ["O", 0.3369, 0.549, 0.6439], ["B", 0.7797, 0.7085, 0.0012], ["B", 0.5272, 0.3035, 0.7668], ["O", 0.1322, 0.1537, 0.0792], ["O", 0.4181, 0.6951, 0.8128], ["B", 0.0653, 0.2706, 0.6913], ["B", 0.0201, 0.4752, 0.7843], ["O", 0.2027, 0.623, 0.0239], ["O", 0.8922, 0.2236, 0.0523], ["O", 0.3106, 0.311, 0.2733], ["O", 0.9094, 0.5439, 0.4872], ["O", 0.4237, 0.9092, 0.4183], ["O", 0.7017, 0.4219, 0.3455], ["O", 0.1325, 0.1578, 0.48], ["O", 0.7256, 0.2139, 0.3357], ["B", 0.3314, 0.9069, 0.3501], ["Ti", 0.4097, 0.4273, 0.581], ["O", 0.2917, 0.8036, 0.3064], ["O", 0.9828, 0.375, 0.1422], ["O", 0.338, 0.946, 0.8817], ["B", 0.0171, 0.4394, 0.2289], ["B", 0.3137, 0.586, 0.0226], ["O", 0.5804, 0.8931, 0.5491], ["Ti", 0.5199, 0.7615, 0.4636], ["O", 0.1283, 0.9021, 0.4859], ["O", 0.0154, 0.5543, 0.6976], ["O", 0.2561, 0.5981, 0.3134], ["Ti", 0.6265, 0.5858, 0.6154], ["B", 0.9998, 0.9891, 0.7988], ["O", 0.9806, 0.7494, 0.6194], ["O", 0.7955, 0.3322, 0.1924], ["B", 0.8882, 0.3106, 0.1306], ["B", 0.3696, 0.3696, 0.3532], ["B", 0.2249, 0.0796, 0.075], ["Ti", 0.1022, 0.8412, 0.6229], ["O", 0.335, 0.3735, 0.46], ["B", 0.3253, 0.6885, 0.3302], ["O", 0.5717, 0.1274, 0.5157], ["O", 0.6861, 0.7551, 0.6677], ["Ti", 0.4618, 0.0263, 0.8525], ["B", 0.4693, 0.2801, 0.9525], ["B", 0.9587, 0.6615, 0.6926], ["O", 0.9566, 0.9867, 0.1105], ["B", 0.1493, 0.5636, 0.3106], ["O", 0.3507, 0.5143, 0.9389], ["O", 0.4414, 0.1726, 0.9105], ["O", 0.6657, 0.9721, 0.3268], ["O", 0.9006, 0.9306, 0.7974], ["O", 0.5172, 0.8256, 0.098], ["O", 0.3605, 0.8776, 0.632], ["O", 0.0269, 0.0262, 0.2885], ["O", 0.8795, 0.3473, 0.5454], ["O", 0.9904, 0.5082, 0.888], ["O", 0.4696, 0.4135, 0.3214], ["O", 0.6366, 0.6594, 0.4453], ["O", 0.587, 0.5946, 0.2281], ["O", 0.4868, 0.6947, 0.5916], ["Ti", 0.9985, 0.1087, 0.0243], ["O", 0.5697, 0.5921, 0.9713], ["Ti", 0.5787, 0.5189, 0.3584], ["Ti", 0.651, 0.1203, 0.6467], ["Ti", 0.3524, 0.7091, 0.683], ["O", 0.5049, 0.1575, 0.2698], ["O", 0.4994, 0.0461, 0.7049], ["O", 0.583, 0.9629, 0.9176], ["Ti", 0.7957, 0.8257, 0.7786], ["O", 0.8763, 0.6875, 0.7678], ["O", 0.2076, 0.7998, 0.9195], ["O", 0.0784, 0.5866, 0.3974], ["O", 0.3253, 0.1142, 0.1137], ["O", 0.9553, 0.4449, 0.3234], ["O", 0.8632, 0.627, 0.9917], ["O", 0.7519, 0.7979, 0.9222], ["O", 0.7079, 0.9741, 0.1364], ["O", 0.4609, 0.3083, 0.0596], ["B", 0.9456, 0.9842, 0.2221], ["B", 0.6535, 0.8663, 0.6305], ["O", 0.2116, 0.9679, 0.0318], ["O", 0.0161, 0.0689, 0.8809], ["Ti", 0.6131, 0.1191, 0.3664], ["O", 0.5404, 0.4778, 0.523], ["B", 0.7436, 0.3247, 0.2907], ["O", 0.4288, 0.6654, 0.3746], ["B", 0.1498, 0.7089, 0.9637], ["B", 0.9816, 0.5247, 0.404], ["Ti", 0.5332, 0.6604, 0.1059], ["B", 0.2542, 0.9042, 0.9453], ["O", 0.4482, 0.3191, 0.6884], ["O", 0.9716, 0.2094, 0.6617], ["O", 0.7088, 0.7239, 0.0867], ["O", 0.7612, 0.5082, 0.605], ["B", 0.7424, 0.9616, 0.2433], ["O", 0.3858, 0.6219, 0.1029], ["O", 0.1146, 0.4984, 0.2226], ["Ti", 0.4797, 0.5504, 0.865], ["B", 0.203, 0.1665, 0.5686], ["O", 0.2003, 0.7393, 0.6817]]}, "run_times": ["r²SCAN and HSE06 on the channel's crystal in our DFT code (8 atoms): 46 s on 16 vCPUs (Intel Xeon).", "melt, quench and vibrations of the glass with PET-MAD, 6 runs (116 atoms): 2,432 to 7,744 s each on 4 vCPUs (AMD EPYC).", "r²SCAN relaxation of the glass in our DFT code, 6 runs (116 atoms): 230 to 611 s each on 16 vCPUs (AMD EPYC, Intel Xeon).", "levels of the glass in our DFT code, once with HSE06 and twice with dielectric-dependent PBE0, 6 runs (116 atoms): 297 to 753 s each on 16 vCPUs (AMD EPYC, Intel Xeon).", "melt and quench of the insulator on the channel with PET-MAD, 10 runs (254 atoms): 1,194 to 2,046 s each on 16 vCPUs (AMD EPYC, Intel Xeon).", "r²SCAN relaxation of the stack in our DFT code, 10 runs (254 atoms): 349 to 674 s each on 16 vCPUs (AMD EPYC, Intel Xeon)."]}